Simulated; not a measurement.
{"material": "A free film of monoclinic (P2₁/c) HfO2 with (010) faces, 6 layers of cations thick, in a 1×2 cell, at its crystal's own lattice, bare", "series": ["A free film of monoclinic (P2₁/c) HfO2 with (010) faces, 6 layers of cations thick, at its crystal's own lattice, bare. What changes is the cell, in which a larger one allows more reconstructions.", "A free film of a compound in the phase monoclinic (P2₁/c) with (010) faces, 6 layers of cations thick, in a 1×2 cell, at its crystal's own lattice, bare. What changes is the compound."], "method": "Plane-wave PAW DFT in VASP 6.6.1, with static nuclei and a 600 eV cutoff, on a neutral periodic film of Hf24O48 with 14 Å of vacuum and a dipole correction. It was cut from the crystal's r²SCAN+rVV10 structure (indexed on a cell of 5.087, 5.183 and 5.249 Å at 90.0°, 99.3° and 90.0°), with a face of 5.087 × 10.498 Å at 80.7°. Energies are on a 2×1 k-mesh that is shifted off Γ. Levels are on a 2×1 one with Γ, which can miss a band's edge, and so are HSE06's energies, as differences from r²SCAN+rVV10's. One-shot HSE06 is HSE06's energy and levels on r²SCAN+rVV10's orbitals, without self-consistency. There is no vibrational energy, substrate or electrode. The learned potential PET-MAD, with an electrostatic term of ours, relaxed 1121 arrangements of a face on 3 cuts of the crystal, with the inside held, and then 35 whole films. With its steps, r²SCAN+rVV10 relaxed 1 structure. No larger cell was searched, and no other phase unless the film fell into it. Every atom was free, with no symmetry. The other functionals' values are single points on that structure and on its crystal's. By our own marks, a film keeps its phase if at most a twentieth of its middle layers' bonds break, as few are new, and as vectors they lie within 0.42 Å of the crystal's on average. A bond that moves by over 1.2 Å counts as broken.", "known_errors": ["r²SCAN+rVV10's bare surface energies, as means over Wulff shapes, against 17 measured on oxides, nearly all by calorimetry on powders: 28% off on average (our mark is 25%), and 7 are too large in size; the changes between them are 79% off (mark 50%), and 37 of 49 go the right way. This missed our marks. The measurements disagree too: monoclinic ZrO2 has 3.45 J/m² by its heat of solution (Radha et al., 2009), and 1.93 by that of adsorbing water (Drazin and Castro, 2015).", "r²SCAN+rVV10's shifts of the outer atoms, against 18 from diffraction on TiO2, Al2O3, MgO and ZnO: 64% off on average (our mark is 40%), and 12 are too large in size; 16 of 18 have the right sign. This missed our marks.", "The crystals' ionisation energies in HSE06, one-shot or self-consistent, against 9 from photoemission on oxides and GaN: 7% off on average (our mark is 10%), and 3 are too large in size; the changes between them are 71% off (mark 50%), and 24 of 27 go the right way. This missed our marks.", "A search with twice the effort, from another seed, found a lower form, by over 0.02 J/m², in 0 of 40 bare films that keep their phase. The largest gain was 0.00 J/m², or 0% of their mean surface energy.", "The records give the forms so found, but a film with no such start may have missed as much.", "In PBEsol, Quantum ESPRESSO's energies for each area differ from VASP's by 1.1% on average, in 82 of our bare films.", "On average over the 348 of our bare HfO2 films that had both, one-shot HSE06 differs from self-consistent HSE06 by 0.3% in the energy for each area, +0.05 eV (+0.6%) in the ionisation energy and +0.13 eV (+2.5%) in the gap.", "Another code, our DFT code, with its own PAW files, puts the polar, antipolar and tetragonal crystals' r²SCAN+rVV10 energies over the monoclinic's within 2.1 meV per cation of VASP's, and within 3.5%."], "thickness_at_the_crystal's_density_nm": 1.55, "r²SCAN+rVV10_phase": "Of the 84 bonds that its middle has as cut, it has broken 4, and it has made 0 new. As vectors they lie 0.29 Å from the crystal's. The coordination there is 6.6. So it keeps its phase.", "energies": {"about": "The film's energy over that of its crystal, for the area of its two faces, so it's their mean.", "surface_energy_J_per_m2": {"r²SCAN+rVV10": 1.796, "r²SCAN": 1.563, "PBEsol": 1.478, "LDA": 1.733, "one-shot HSE06": 1.432, "HSE06": 1.431, "spread_as_percent_of_the_main_value": 20}, "the_compound's_usual_phase": "monoclinic (P2₁/c)", "the_film's_energy_over_that_phase's_crystal_meV_per_cation": {"r²SCAN+rVV10": 492.2, "r²SCAN": 428.5, "PBEsol": 405.1, "LDA": 475.0, "one-shot HSE06": 392.6, "HSE06": 392.2}}, "r²SCAN+rVV10_stress": {"about": "The film's stress beyond its crystal's, as the mean of its two faces. It's positive where a face would shrink, and x is along the cell's first axis.", "surface_stress_N_per_m": {"xx": 0.91, "yy": 5.23, "xy": 0.34}}, "levels_eV": {"the_top's_vacuum_over_the_bottom's": {"r²SCAN+rVV10": 0.0, "r²SCAN": 0.0, "PBEsol": 0.0, "LDA": 0.0, "HSE06": 0.0}, "about_the_edges": "Against the vacuum beside each face. The film's own edges are its last filled and first empty levels, wherever in the film they lie. The crystal's edges are those of the bulk, placed by the mean potential at the middle layers' cations, so they leave out surface states and confinement.", "the_film's_own_edges": {"r²SCAN+rVV10": {"top": {"ionisation_energy": 8.35, "electron_affinity": 3.96}, "bottom": {"ionisation_energy": 8.35, "electron_affinity": 3.96}, "gap": 4.39}, "one-shot HSE06": {"top": {"ionisation_energy": 9.11, "electron_affinity": 3.48}, "bottom": {"ionisation_energy": 9.11, "electron_affinity": 3.48}, "gap": 5.64}, "HSE06": {"top": {"ionisation_energy": 9.12, "electron_affinity": 3.59}, "bottom": {"ionisation_energy": 9.12, "electron_affinity": 3.59}, "gap": 5.54}}, "the_crystal's_edges": {"r²SCAN+rVV10": {"top": {"ionisation_energy": 8.27, "electron_affinity": 3.72}, "bottom": {"ionisation_energy": 8.27, "electron_affinity": 3.72}, "gap": 4.55}, "one-shot HSE06": {"top": {"ionisation_energy": 9.0, "electron_affinity": 3.25}, "bottom": {"ionisation_energy": 9.01, "electron_affinity": 3.25}, "gap": 5.75}, "HSE06": {"top": {"ionisation_energy": 9.02, "electron_affinity": 3.37}, "bottom": {"ionisation_energy": 9.02, "electron_affinity": 3.37}, "gap": 5.66}}}, "r²SCAN+rVV10_structure": {"about": "Coordinations are Hoppe's effective ones, with their weighted bond lengths. An anion's charge is Bader's, with its hydrogens'. A face's anions are those down to 1.2 Å under its outer layer of cations.", "space_group_within_0.05_A": "Pc", "its_cut_leaves_two_like_faces": true, "the_crystal": {"coordination": 6.8, "bond_A": 2.125, "bader_charge_e": 2.65, "anions": ["8 O on 3 cations at 2.08 Å, -1.30 e", "8 O on 4 cations at 2.19 Å, -1.35 e"]}, "layers_of_cations_from_the_top": {"coordination": [5.3, 6.5, 6.6, 6.6, 6.5, 5.3], "bond_A": [2.078, 2.128, 2.118, 2.118, 2.128, 2.078], "bader_charge_e": [2.61, 2.64, 2.65, 2.65, 2.64, 2.61]}, "spacings_between_them_A": [2.38, 2.642, 2.571, 2.642, 2.38], "their_changes_from_the_crystal's_percent": [-8.2, 2.0, -0.8, 2.0, -8.2], "each_face's_anions_and_any_foreign_ones_inside": {"top": ["4 O on 2 cations at 1.98 Å, -1.24 e", "4 O on 4 cations at 2.22 Å, -1.37 e"], "bottom": ["4 O on 2 cations at 1.98 Å, -1.24 e", "4 O on 4 cations at 2.22 Å, -1.37 e"]}, "cell_A": [[5.087, 0.0, 0.0], [1.697, 10.36, 0.0], [0.0, 0.0, 28.7]], "fractional_positions": {"O": "0.4982 0.2480 0.7565; 0.4982 0.7480 0.7565; 0.0005 0.4960 0.7564; 0.0005 0.9960 0.7564; 0.0002 0.2482 0.6928; 0.0002 0.7482 0.6928; 0.4990 0.9962 0.6915; 0.4990 0.4962 0.6915; 0.5107 0.2440 0.6661; 0.5107 0.7440 0.6661; 0.9942 0.5056 0.6649; 0.9942 0.0056 0.6649; 0.1016 0.3042 0.6052; 0.1016 0.8042 0.6052; 0.5382 0.5118 0.5973; 0.5382 0.0118 0.5973; 0.6130 0.2709 0.5795; 0.6130 0.7709 0.5795; 0.0605 0.0710 0.5777; 0.0605 0.5710 0.5777; 0.9331 0.4236 0.5156; 0.9331 0.9236 0.5156; 0.4426 0.0154 0.5028; 0.4426 0.5154 0.5028; 0.4425 0.2654 0.4972; 0.4425 0.7654 0.4972; 0.9331 0.1736 0.4844; 0.9331 0.6736 0.4844; 0.0604 0.8210 0.4223; 0.0604 0.3210 0.4223; 0.6128 0.5209 0.4205; 0.6128 0.0209 0.4205; 0.5380 0.2618 0.4027; 0.5380 0.7618 0.4027; 0.1014 0.5542 0.3948; 0.1014 0.0542 0.3948; 0.9937 0.7556 0.3351; 0.9937 0.2556 0.3351; 0.5103 0.4940 0.3339; 0.5103 0.9940 0.3339; 0.4985 0.2462 0.3084; 0.4985 0.7462 0.3084; 0.9997 0.4982 0.3072; 0.9997 0.9982 0.3072; 0.9994 0.7458 0.2436; 0.9994 0.2458 0.2436; 0.4974 0.4979 0.2435; 0.4974 0.9979 0.2435", "Hf": "0.7490 0.1214 0.7199; 0.7490 0.6214 0.7199; 0.2510 0.3727 0.7197; 0.2510 0.8727 0.7197; 0.7496 0.3675 0.6372; 0.7496 0.8675 0.6372; 0.2426 0.1269 0.6366; 0.2426 0.6269 0.6366; 0.2833 0.3987 0.5523; 0.2833 0.8987 0.5523; 0.7272 0.1132 0.5373; 0.7272 0.6132 0.5373; 0.7271 0.3632 0.4627; 0.7271 0.8632 0.4627; 0.2832 0.1487 0.4477; 0.2832 0.6487 0.4477; 0.2423 0.3769 0.3634; 0.2423 0.8769 0.3634; 0.7493 0.1175 0.3628; 0.7493 0.6175 0.3628; 0.2504 0.1227 0.2803; 0.2504 0.6227 0.2803; 0.7484 0.3714 0.2801; 0.7484 0.8714 0.2801"}}, "run_times": ["a crystal's r²SCAN+rVV10 relaxation in VASP, with steps from PET-MAD, 3 runs (12 to 24 atoms): 415 to 482 s each on 16 vCPUs (AMD EPYC).", "a search of the faces with the learned potential PET-MAD, 6 runs (36 to 72 atoms): 112 to 548 s each on 16 vCPUs (AMD EPYC, Intel Xeon).", "a film's r²SCAN+rVV10 relaxation in VASP, with steps from PET-MAD, 2 runs (36 to 72 atoms): 463 to 1,037 s each on 16 vCPUs (AMD EPYC).", "relaxations with the learned potential PET-MAD, 3 runs (36 to 72 atoms): 22 to 34 s each on 8 vCPUs (AMD EPYC, Intel Xeon).", "a film's single points in VASP, in r²SCAN+rVV10, r²SCAN, PBEsol and the LDA, with Bader's charges by critic2 (72 atoms): 1,397 s on 16 vCPUs (AMD EPYC).", "a film's one-shot HSE06 single point in VASP, after one in r²SCAN+rVV10 (72 atoms): 752 s on 16 vCPUs (AMD EPYC).", "a film's HSE06 single point in VASP, after one in r²SCAN+rVV10 (72 atoms): 3,351 s on 32 vCPUs (Intel Xeon).", "a crystal's single points in VASP, in r²SCAN+rVV10, r²SCAN, PBEsol and the LDA, with Bader's charges by critic2 (24 atoms): 354 s on 8 vCPUs (AMD EPYC).", "a crystal's one-shot HSE06 single point in VASP, after one in r²SCAN+rVV10 (24 atoms): 157 s on 16 vCPUs (AMD EPYC).", "a crystal's HSE06 single point in VASP, after one in r²SCAN+rVV10, 2 runs (12 to 24 atoms): 583 to 967 s each on 32 vCPUs (AMD EPYC).", "a crystal's single points in VASP, in r²SCAN+rVV10, r²SCAN, PBEsol and the LDA, with Bader's charges by critic2 (12 atoms): 176 s on 16 vCPUs (AMD EPYC).", "a crystal's one-shot HSE06 single point in VASP, after one in r²SCAN+rVV10 (12 atoms): 135 s on 8 vCPUs (AMD EPYC).", "a crystal's r²SCAN+rVV10 relaxation in VASP, with steps from PET-MAD, 6 runs (12 atoms): 264 to 519 s each on 8 vCPUs (AMD EPYC)."]}